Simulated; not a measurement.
{"formula": "Sr8N4S", "space_group": "F-43m", "property": "spin–orbit splittings at the band edges", "method": {"name": "r²SCAN with spin–orbit coupling", "program": "dft", "known_error": "In our tests on 11 semiconductors with no atom heavier than tellurium, r²SCAN's split-off energies were typically 5% under the measured ones (in Carrier and Wei, arXiv:cond-mat/0403409), while its gaps are usually too narrow, and its spin splittings have had only one test against measurement (Sakano et al., arXiv:1205.3005)."}, "notes": ["The bands, and so the gap, were made self-consistent with spin–orbit coupling, with no atom moved.", "Coordinates of k are in the reciprocal axes of the conventional cell."], "caution": "The crystal's structure or ground state is in some doubt; see the notes after the results.", "values": {"r²SCAN_gap_without_the_coupling_eV": 0.82, "r²SCAN_gap_with_the_coupling_eV": 0.82, "valence_top_at": "L", "conduction_bottom_at": "near k = (0.79, 0, 0)", "valence_spin_splitting_meV": 0, "valence_spin_splitting_coefficient_α_eV_Å": "under 0.05", "conduction_spin_splitting_meV": 0}, "structure": {"cell": {"a": 11.255}, "sites": [["Sr", "16e", 0.1434, 0.1434, 0.1434], ["Sr", "16e", 0.6088, 0.6088, 0.6088], ["N", "16e", 0.3766, 0.3766, 0.3766], ["S", "4a", 0, 0, 0]], "relaxed_in": "r²SCAN+rVV10", "starting_structure": "a calculated one from the Alexandria database"}, "ground_state": {"method": "r²SCAN+rVV10", "program": "dft", "energy_above_hull_meV_per_atom": 70, "magnetic_order": "none"}, "notes_on_the_results": {"notes": ["Without the coupling, neither edge is a threefold level that lies clear of the other bands, so no split-off energy is given.", "Spins at the valence edge: the band's two branches lie within 1 meV of each other. Near L they have no splitting that is linear in k, or one with a coefficient under 0.05 eV Å. The fit gives about 0.024, which is too small to be resolved here.", "Spins at the conduction edge: the band's two branches lie within 1 meV of each other. The edge lies 0.116 Å⁻¹ from X, where time reversal makes them meet, and 9.5 meV lower than the band there. That is more than the splitting, so the edge has been moved by something else, and no linear coefficient describes it.", "The remaining notes are on the crystal's structure and ground state.", "At its size, the gap in r²SCAN+rVV10 is typically 20 to 40% too narrow, by our tests, and can be under half the real one."]}, "run_times": {"this_property": ["r²SCAN single point, 2 runs (13 atoms): 10 s (3×3×3 k-mesh) and 14 s (5×5×5 k-mesh) on 4 vCPUs (AMD EPYC).", "r²SCAN single point with band energies, 2 runs (13 atoms, 4×4×4 k-mesh): 15 s (bands at 28 k-points) and 21 s (bands at 34 k-points) on 4 vCPUs (AMD EPYC).", "r²SCAN+SOC single point with band energies (13 atoms, 4×4×4 k-mesh, with a search for the band edges over many further k-points): 23 s on 16 vCPUs (AMD EPYC).", "Together these used 10 vCPU-minutes."]}}